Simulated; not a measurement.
{"formula": "C9H11IO3", "space_group": "P-1", "property": "electric field gradients and quadrupole couplings", "method": {"name": "r²SCAN+rVV10", "program": "dft", "known_error": "In our tests on 74 crystals, 83 quadrupole couplings of various elements lay typically 10% from the measured ones, and within 25% four times in five, though small ones can be far off."}, "notes": ["The gradients are for atoms at rest. Vzz is the tensor's principal value of largest size. A coupling is the size of eQVzz/h, for the isotope's tabulated quadrupole moment Q (Stone, IAEA, INDC(NDS)-0833, 2021). A site's number counts its element's sites in the structure's order.", "Spin–orbit coupling is left out, which can move the gradients at and beside I. In our tests it moved some heavy elements' by next to nothing, and Bi's in Bi₂Se₃ by over half.", "Our tests had no ²H. Where water or a CH₃, NH₃ or NH₄ group turns, a measured coupling is an average, and can be far smaller.", "The remaining notes are on the crystal's structure and ground state.", "In a crystal of molecules, the gap in r²SCAN+rVV10 was typically 35 to 45% narrower than by G₀W₀ in our tests."], "caution": "Some of these results are doubtful; see the notes after them.", "structure": {"cell": {"a": 7.546, "b": 7.859, "c": 9.294, "alpha": 103.77, "beta": 110.66, "gamma": 102.84}, "sites": [["C", "2i", 0.0216, 0.309, 0.3106], ["C", "2i", 0.0211, 0.4127, 0.7606], ["C", "2i", 0.0809, 0.5137, 0.3422], ["C", "2i", 0.1574, 0.2134, 0.2605], ["C", "2i", 0.1634, 0.9948, 0.8848], ["C", "2i", 0.1837, 0.8037, 0.8339], ["C", "2i", 0.2005, 0.5264, 0.9197], ["C", "2i", 0.214, 0.7293, 0.9757], ["C", "2i", 0.3524, 0.2241, 0.3877], ["H", "2i", 0.0243, 0.7376, 0.2732], ["H", "2i", 0.0164, 0.2812, 0.4196], ["H", "2i", 0.0995, 0.7422, 0.0198], ["H", "2i", 0.194, 0.2637, 0.1706], ["H", "2i", 0.206, 0.6045, 0.4584], ["H", "2i", 0.1959, 0.4692, 0.0153], ["H", "2i", 0.3368, 0.5141, 0.9071], ["H", "2i", 0.3594, 0.8162, 0.0778], ["H", "2i", 0.4201, 0.1324, 0.3358], ["H", "2i", 0.4576, 0.3656, 0.4408], ["H", "2i", 0.4629, 0.8287, 0.8796], ["O", "2i", 0.03, 0.0178, 0.173], ["O", "2i", 0.2968, 0.1437, 0.9666], ["O", "2i", 0.3403, 0.8096, 0.7847], ["I", "2i", 0.3333, 0.1454, 0.5901]], "relaxed_in": "r²SCAN+rVV10", "starting_structure": "a measured one from the Crystallography Open Database"}, "values": {"sites": {"C1": {"Vzz_1e21_V_per_m2": -0.85, "asymmetry": 0.97}, "C2": {"Vzz_1e21_V_per_m2": 3.15, "asymmetry": 0.43}, "C3": {"Vzz_1e21_V_per_m2": 2.02, "asymmetry": 0.9}, "C4": {"Vzz_1e21_V_per_m2": 4.7, "asymmetry": 0.14}, "C5": {"Vzz_1e21_V_per_m2": -4.05, "asymmetry": 0.97}, "C6": {"Vzz_1e21_V_per_m2": 2.8, "asymmetry": 0.45}, "C7": {"Vzz_1e21_V_per_m2": 0.6, "asymmetry": 0.69}, "C8": {"Vzz_1e21_V_per_m2": 0.92, "asymmetry": 0.62}, "C9": {"Vzz_1e21_V_per_m2": 3.62, "asymmetry": 0.24}, "H1": {"Vzz_1e21_V_per_m2": 2.83, "asymmetry": 0.05, "isotope": "2H", "quadrupole_coupling_size_MHz": 0.196, "highest_NQR_line_MHz": 0.149}, "H2": {"Vzz_1e21_V_per_m2": 2.56, "asymmetry": 0.0, "isotope": "2H", "quadrupole_coupling_size_MHz": 0.177, "highest_NQR_line_MHz": 0.133}, "H3": {"Vzz_1e21_V_per_m2": 2.72, "asymmetry": 0.04, "isotope": "2H", "quadrupole_coupling_size_MHz": 0.188, "highest_NQR_line_MHz": 0.143}, "H4": {"Vzz_1e21_V_per_m2": 2.51, "asymmetry": 0.06, "isotope": "2H", "quadrupole_coupling_size_MHz": 0.174, "highest_NQR_line_MHz": 0.133}, "H5": {"Vzz_1e21_V_per_m2": 2.84, "asymmetry": 0.07, "isotope": "2H", "quadrupole_coupling_size_MHz": 0.196, "highest_NQR_line_MHz": 0.151}, "H6": {"Vzz_1e21_V_per_m2": 2.77, "asymmetry": 0.03, "isotope": "2H", "quadrupole_coupling_size_MHz": 0.192, "highest_NQR_line_MHz": 0.145}, "H7": {"Vzz_1e21_V_per_m2": 2.7, "asymmetry": 0.03, "isotope": "2H", "quadrupole_coupling_size_MHz": 0.187, "highest_NQR_line_MHz": 0.141}, "H8": {"Vzz_1e21_V_per_m2": 2.71, "asymmetry": 0.03, "isotope": "2H", "quadrupole_coupling_size_MHz": 0.187, "highest_NQR_line_MHz": 0.142}, "H9": {"Vzz_1e21_V_per_m2": 2.71, "asymmetry": 0.04, "isotope": "2H", "quadrupole_coupling_size_MHz": 0.187, "highest_NQR_line_MHz": 0.143}, "H10": {"Vzz_1e21_V_per_m2": 2.88, "asymmetry": 0.03, "isotope": "2H", "quadrupole_coupling_size_MHz": 0.199, "highest_NQR_line_MHz": 0.151}, "H11": {"Vzz_1e21_V_per_m2": 3.48, "asymmetry": 0.17, "isotope": "2H", "quadrupole_coupling_size_MHz": 0.24, "highest_NQR_line_MHz": 0.191}, "O1": {"Vzz_1e21_V_per_m2": 13.7, "asymmetry": 0.49, "isotope": "17O", "quadrupole_coupling_size_MHz": 8.48, "highest_NQR_line_MHz": 2.44}, "O2": {"Vzz_1e21_V_per_m2": -13.8, "asymmetry": 0.13, "isotope": "17O", "quadrupole_coupling_size_MHz": 8.52, "highest_NQR_line_MHz": 2.55}, "O3": {"Vzz_1e21_V_per_m2": 16.4, "asymmetry": 0.97, "isotope": "17O", "quadrupole_coupling_size_MHz": 10.1, "highest_NQR_line_MHz": 2.7}, "I": {"Vzz_1e21_V_per_m2": 108, "asymmetry": 0.03, "Vzz_axis": "towards a neighbouring C", "isotope": "127I", "quadrupole_coupling_size_MHz": 1803, "highest_NQR_line_MHz": 541}}}, "ground_state": {"method": "r²SCAN+rVV10", "program": "dft", "energy_above_hull_meV_per_atom": 197, "magnetic_order": "none"}, "notes_on_the_results": {"notes": ["By Löwdin's projections, I's p orbital along the axis of Vzz holds 1.12 electrons, and the two across it 1.96 each on average. These counts move charge from anions to cations, so they compare only between sites with like neighbours, and to about 0.03 electron. In our tests such counts followed large changes of a gradient, but not always those of about 10%.", "Where the asymmetry is near 1, Vzz's sign and axis say little.", "The remaining notes are on the crystal's structure and ground state.", "Its volume ends 6% smaller than in the measured structure from which it began. The calculation leaves out thermal and zero-point expansion."]}, "run_times": {"this_property": ["r²SCAN+rVV10 single point with electric field gradients (48 atoms, 100 k-points): 23 s on 16 vCPUs (AMD EPYC).", "r²SCAN+rVV10 single point (48 atoms, 100 k-points): 40 s on 16 vCPUs (AMD EPYC).", "Together these used 17 vCPU-minutes."]}}